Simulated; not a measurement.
{"formula": "Cs3ZnBr5", "space_group": "I4/mcm", "property": "phonon spectrum", "method": {"name": "harmonic phonons by finite displacements in r²SCAN+rVV10", "program": "The DFT code for the forces and phonopy 4.13 for the interpolation, with our own scripts for the force constants and sums", "known_error": "In our tests of r²SCAN on insulators without moments, the highest optical frequency at Γ, without any longitudinal shift, was typically 1.3% from the measured one (91 crystals) and the entropy at 298 K 1.2% (62), with nine in ten within about 6 and 4%, but one soft polar mode was 30% too low."}, "notes": ["The force constants are from frozen waves at 3 distinct wavevectors, on a superlattice that is at least 13 Å across.", "The LO–TO splitting is from Born charges and ε∞ found by perturbation theory with r²SCAN.", "The optical frequencies at Γ are without the shift of the longitudinal modes.", "The sums over the modes are given whether or not the crystal survives to each temperature, and leave out anharmonicity and thermal expansion.", "An instability between the calculated wavevectors could be missed, as could a weak one to a uniform strain.", "The Debye temperature is that of a Debye spectrum with the same mean frequency, and can lie far from the usual one, which rests on the sound waves.", "The dispersion's lines are in the reciprocal axes of the conventional cell, and run from Γ up to the wave that doubles the primitive cell. A point with * is interpolated, which is least sure for the lowest branches, and can make a real mode imaginary. At ζ = 0 the longitudinal modes have their shift for that direction.", "Wavevectors q are in the reciprocal axes of the conventional cell.", "The remaining notes are on the crystal's structure and ground state.", "The gap of a halide in r²SCAN+rVV10 is typically 25 to 35% too narrow, by our tests."], "values": {"has_imaginary_modes": false, "highest_frequency_cm-1": 231, "optical_frequencies_at_gamma_cm-1": [22, 22, 33, 33, 41, 42, 42, 42, 43, 44, 44, 45, 45, 46, 54, 54, 54, 54, 60, 62, 62, 62, 68, 68, 68, 68, 69, 72, 73, 74, 77, 81, 81, 84, 87, 90, 90, 91, 91, 92, 92, 93, 98, 181, 182, 215, 215, 217, 217, 219, 220], "highest_longitudinal_frequency_at_gamma_cm-1": 231, "frequencies_at_zone_boundary_cm-1": {"q = (1/2, 1/2, 0)": [19, 28, 29, 34, 34, 36, 36, 37, 39, 40, 40, 41, 45, 45, 45, 47, 47, 51, 52, 56, 56, 59, 59, 60, 61, 63, 67, 67, 67, 68, 68, 72, 73, 73, 80, 86, 87, 90, 90, 90, 90, 90, 93, 95, 98, 101, 182, 182, 213, 216, 217, 219, 224, 224], "q = (0, 0, 1)": [31, 31, 33, 33, 36, 39, 39, 40, 41, 41, 41, 45, 47, 47, 50, 50, 50, 51, 53, 53, 55, 55, 58, 60, 61, 62, 62, 63, 66, 66, 66, 66, 66, 74, 82, 84, 84, 88, 88, 90, 90, 96, 97, 97, 97, 98, 182, 182, 213, 213, 219, 220, 220, 231]}, "dispersion_cm-1": {"(ζ, 0, 0)": {"ζ = 0": [0, 0, 0, 22, 22, 33, 33, 41, 42, 42, 42, 43, 44, 45, 45, 45, 46, 54, 54, 54, 54, 60, 62, 62, 63, 68, 68, 68, 69, 73, 73, 74, 75, 77, 81, 83, 84, 87, 90, 90, 91, 91, 92, 93, 98, 104, 181, 182, 215, 217, 217, 219, 220, 226], "ζ = 1/2*": [24, 26, 28, 30, 32, 34, 38, 38, 39, 42, 42, 43, 46, 46, 46, 47, 48, 51, 52, 55, 56, 58, 60, 61, 62, 63, 63, 63, 66, 68, 71, 71, 72, 74, 81, 85, 85, 87, 89, 90, 93, 95, 95, 96, 98, 98, 182, 182, 214, 216, 218, 219, 223, 224], "ζ = 1": [31, 31, 33, 33, 36, 39, 39, 40, 41, 41, 41, 45, 47, 47, 50, 50, 50, 51, 53, 53, 55, 55, 58, 60, 61, 62, 62, 63, 66, 66, 66, 66, 66, 74, 82, 84, 84, 88, 88, 90, 90, 96, 97, 97, 97, 98, 182, 182, 213, 213, 219, 220, 220, 231]}, "(ζ, ζ, 0)": {"ζ = 0": [0, 0, 0, 22, 22, 33, 33, 41, 42, 42, 42, 43, 44, 45, 45, 45, 46, 54, 54, 54, 54, 60, 62, 62, 63, 68, 68, 68, 69, 73, 73, 74, 75, 77, 81, 83, 84, 87, 90, 90, 91, 91, 92, 93, 98, 104, 181, 182, 215, 217, 217, 219, 220, 226], "ζ = 1/4*": [15, 20, 20, 28, 31, 31, 37, 38, 39, 41, 42, 43, 43, 46, 46, 47, 47, 47, 54, 57, 57, 58, 60, 62, 63, 63, 65, 67, 69, 70, 71, 71, 72, 79, 81, 84, 86, 86, 90, 90, 92, 92, 92, 94, 98, 103, 182, 182, 215, 215, 217, 219, 221, 225], "ζ = 1/2": [19, 28, 29, 34, 34, 36, 36, 37, 39, 40, 40, 41, 45, 45, 45, 47, 47, 51, 52, 56, 56, 59, 59, 60, 61, 63, 67, 67, 67, 68, 68, 72, 73, 73, 80, 86, 87, 90, 90, 90, 90, 90, 93, 95, 98, 101, 182, 182, 213, 216, 217, 219, 224, 224]}, "(0, 0, ζ)": {"ζ = 0": [0, 0, 0, 22, 22, 33, 33, 41, 42, 42, 42, 43, 44, 44, 45, 45, 45, 54, 54, 54, 54, 62, 62, 63, 64, 68, 68, 68, 68, 69, 73, 74, 77, 81, 81, 84, 87, 89, 90, 90, 91, 91, 92, 92, 97, 98, 181, 182, 215, 215, 217, 217, 220, 231], "ζ = 1/2*": [18, 18, 26, 30, 30, 35, 35, 40, 42, 43, 43, 43, 44, 44, 47, 49, 49, 50, 50, 57, 57, 60, 60, 61, 62, 63, 63, 67, 67, 68, 71, 72, 74, 76, 83, 83, 83, 88, 88, 91, 91, 95, 95, 95, 97, 98, 182, 182, 213, 213, 219, 219, 220, 231], "ζ = 1": [31, 31, 33, 33, 36, 39, 39, 40, 41, 41, 41, 45, 47, 47, 50, 50, 50, 51, 53, 53, 55, 55, 58, 60, 61, 62, 62, 63, 66, 66, 66, 66, 66, 74, 82, 84, 84, 88, 88, 90, 90, 96, 97, 97, 97, 98, 182, 182, 213, 213, 219, 220, 220, 231]}}, "density_of_states": {"bin_width_cm-1": 20, "percent_of_modes": [1, 14, 27, 20, 21, 1, 0, 0, 0, 4, 7, 4]}, "mean_frequency_cm-1": 83, "mean_frequency_by_element_cm-1": {"Cs": 54, "Zn": 155, "Br": 86}, "debye_temperature_of_the_mean_frequency_K": 159, "widest_gap_cm-1": 77, "branch_groups": [{"branches": 46, "range_cm-1": [0, 104], "kinetic_energy_percent": {"Br": 55, "Cs": 39}}, {"branches": 2, "range_cm-1": [181, 183], "kinetic_energy_percent": {"Br": 99}}, {"branches": 6, "range_cm-1": [213, 231], "kinetic_energy_percent": {"Zn": 57, "Br": 43}}], "zero_point_energy_meV_per_atom": 15.4, "vibrational_free_energy_meV_per_atom": {"50 K": 13, "100 K": 2, "200 K": -35, "298 K": -84, "600 K": -280, "1000 K": -598}, "vibrational_entropy_J_per_K_mol_atoms": {"50 K": 13.7, "100 K": 27.2, "200 K": 43.1, "298 K": 52.8, "600 K": 70.0, "1000 K": 82.7}, "isochoric_heat_capacity_J_per_K_mol_atoms": {"50 K": 16.7, "100 K": 21.6, "200 K": 23.9, "298 K": 24.5, "600 K": 24.8, "1000 K": 24.9}, "isochoric_specific_heat_at_298_K_J_per_g_K": 0.255, "mean_on_site_force_constant_N_per_m": {"Cs": 26, "Zn": 115, "Br": 48}, "rms_displacement_along_one_axis_at_298_K_Å": {"Cs": 0.173, "Zn": 0.157, "Br": 0.181}, "rms_displacement_along_one_axis_at_0_K_Å": {"Cs": 0.052, "Zn": 0.052, "Br": 0.058}, "rms_displacement_by_axis_at_298_K_Å": {"Cs": {"c": 0.179, "perpendicular to c": 0.17}, "Zn": {"c": 0.141, "perpendicular to c": 0.164}, "Br": {"c": 0.177, "perpendicular to c": 0.183}}}, "structure": {"cell": {"a": 9.485, "c": 15.068}, "sites": [["Cs", "4a", 0, 0, 0.25], ["Cs", "8h", 0.1578, 0.6578, 0], ["Zn", "4b", 0, 0.5, 0.25], ["Br", "4c", 0, 0, 0], ["Br", "16l", 0.145, 0.645, 0.3435]], "relaxed_in": "r²SCAN+rVV10", "starting_structure": "a calculated one from the Materials Project"}, "ground_state": {"method": "r²SCAN+rVV10", "program": "dft", "energy_above_hull_meV_per_atom": 0, "magnetic_order": "none"}, "notes_on_the_results": {"notes": ["The zone's boundary is listed only where a wave doubles the cell. The softest mode there has 55% of its kinetic energy on Br, 32% on Cs and 13% on Zn. Cs moves furthest."]}, "run_times": {"this_property": ["r²SCAN+rVV10 single point (18 atoms, 16 k-points): 18 s on 4 vCPUs (AMD EPYC).", "r²SCAN+rVV10 single point, 28 runs: from 9 s (18 atoms, 16 k-points) to 20 s (36 atoms, 8 k-points) on 16 vCPUs (AMD EPYC), summing to 6.8 min.", "r²SCAN DFPT permittivity and Born charges with their ground state (18 atoms, 16 k-points, further k-points of its own for the field's response): 29 s on 16 vCPUs (AMD EPYC).", "phonopy, phonon spectrum and thermal properties from given force constants (18 atoms): 3 s on 4 vCPUs (AMD EPYC).", "phonopy, phonon density of states from given force constants (18 atoms): 2 s on 4 vCPUs (AMD EPYC).", "phonopy, phonon dispersion from given force constants (18 atoms): 2 s on 4 vCPUs (AMD EPYC).", "Together these used 2.0 vCPU-hours."]}}